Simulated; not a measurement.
{"formula": "Na3Sr2TaS6", "space_group": "C2/m", "property": "Bader charges", "method": {"name": "r²SCAN, with Bader's analysis of the density", "program": "our DFT code", "known_error": "In our tests on over 100 crystals, our DFT code's and VASP's mean charges of an element differed by 0.01 e in the median, and by about 0.3 e at most, in perchlorates, where our DFT code's match a calculation with all the electrons."}, "notes": ["A Bader charge is not an oxidation state: in a salt it's usually smaller, and in an alloy it also counts how the atoms share the space.", "Our own script averages the atoms' charges, and gives any maximum of the density on a bond between two like atoms of a non-metal or metalloid to those atoms.", "The values leave out spin–orbit coupling.", "The remaining notes are on the crystal's structure and ground state.", "The gap in r²SCAN is typically 20 to 30% too narrow, by our tests."], "structure": {"cell": {"a": 7.056, "b": 12.246, "c": 6.946, "beta": 110.09}, "sites": [["Na", "2a", 0, 0, 0], ["Na", "4g", 0, 0.3381, 0], ["Sr", "4h", 0, 0.1674, 0.5], ["Ta", "2d", 0, 0.5, 0.5], ["S", "4i", 0.2879, 0, 0.719], ["S", "8j", 0.219, 0.3568, 0.7282]], "relaxed_in": "r²SCAN", "starting_structure": "a calculated one from the Alexandria database"}, "values": {"mean_charges_e": {"Na": 0.87, "Sr": 1.51, "Ta": 2.31, "S": -1.32}, "mean_basin_volumes_Å3": {"Na": 9.8, "Sr": 18.3, "Ta": 12.3, "S": 33.9}}, "ground_state": {"method": "r²SCAN", "program": "our DFT code", "energy_above_hull_meV_per_atom": 47, "magnetic_order": "none"}, "run_times": {"this_property": ["Our DFT code, r²SCAN single point with Bader charges (12 atoms, 135 k-points): 42 s on 4 vCPUs (Intel Xeon)."]}}